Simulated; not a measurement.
{"material": "A free film of tetragonal (P4₂/nmc) HfO2 with (110) faces, 4 layers of cations thick, with its lattice free, bare", "series": ["A free film of tetragonal (P4₂/nmc) HfO2 with (110) faces, 4 layers of cations thick, bare. What changes is the strain.", "A free film of tetragonal (P4₂/nmc) HfO2 with (110) faces, with its lattice free, bare. What changes is the thickness.", "A free film of HfO2 with faces that come from the fluorite cube's {100}, 4 layers of cations thick, with its lattice free, bare. What changes is the phase and its face.", "A free film of a compound in the phase tetragonal (P4₂/nmc) with (110) faces, 4 layers of cations thick, with its lattice free, bare. What changes is the compound."], "method": "Plane-wave PAW DFT in VASP 6.6.1, with static nuclei and a 600 eV cutoff, on a neutral periodic film of Hf8O16 with 14 Å of vacuum and a dipole correction. It was cut from the crystal's r²SCAN+rVV10 structure (indexed on a cell of 3.565, 3.565 and 5.157 Å at 90.0°, 90.0° and 90.0°), with a face of 5.042 × 5.157 Å at 90.0°. Energies are on a 2×2 k-mesh that is shifted off Γ. Levels are on a 2×2 one with Γ, which can miss a band's edge, and so are HSE06's energies, as differences from r²SCAN+rVV10's. One-shot HSE06 is HSE06's energy and levels on r²SCAN+rVV10's orbitals, without self-consistency. There is no vibrational energy, substrate or electrode. It began as the film that was found at that lattice with the help of the learned potential PET-MAD, whose search is in its own record, and r²SCAN+rVV10 then relaxed its atoms and its face's cell, with steps from PET-MAD. Areas are those before that, and its bonds are compared with the crystal's with that strain undone. It was held to the symmetry that it was cut with. The other functionals' values are single points on that structure and on its crystal's. By our own marks, a film keeps its phase if at most a twentieth of its middle layers' bonds break, as few are new, and as vectors they lie within 0.3 Å of the crystal's on average, and keep 40% of the differences between their lengths. A bond that moves by over 1.2 Å counts as broken.", "known_errors": ["r²SCAN+rVV10's bare surface energies, as means over Wulff shapes, against 17 measured on oxides, nearly all by calorimetry on powders: 28% off on average (our mark is 25%), and 7 are too large in size; the changes between them are 79% off (mark 50%), and 37 of 49 go the right way. This missed our marks. The measurements disagree too: monoclinic ZrO2 has 3.45 J/m² by its heat of solution (Radha et al., 2009), and 1.93 by that of adsorbing water (Drazin and Castro, 2015).", "r²SCAN+rVV10's shifts of the outer atoms, against 18 from diffraction on TiO2, Al2O3, MgO and ZnO: 64% off on average (our mark is 40%), and 12 are too large in size; 16 of 18 have the right sign. This missed our marks.", "The crystals' ionisation energies in HSE06, one-shot or self-consistent, against 9 from photoemission on oxides and GaN: 7% off on average (our mark is 10%), and 3 are too large in size; the changes between them are 71% off (mark 50%), and 24 of 27 go the right way. This missed our marks.", "A search with twice the effort, from another seed, found a lower form, by over 0.02 J/m², in 0 of 40 bare films that keep their phase. The largest gain was 0.00 J/m², or 0% of their mean surface energy.", "The records give the forms so found, but a film with no such start may have missed as much.", "In PBEsol, Quantum ESPRESSO's energies for each area differ from VASP's by 1.1% on average, in 82 of our bare films.", "On average over the 348 of our bare HfO2 films that had both, one-shot HSE06 differs from self-consistent HSE06 by 0.3% in the energy for each area, +0.05 eV (+0.6%) in the ionisation energy and +0.13 eV (+2.5%) in the gap.", "Another code, our DFT code, with its own PAW files, puts the polar, antipolar and tetragonal crystals' r²SCAN+rVV10 energies over the monoclinic's within 2.1 meV per cation of VASP's, and within 3.5%."], "doubts": ["Some of these results are doubtful; see the notes after them."], "thickness_at_the_crystal's_density_nm": 1.01, "energies": {"about": "The film's energy over that of its crystal, for the area of its two faces, so it's their mean.", "surface_energy_J_per_m2": {"r²SCAN+rVV10": 2.43, "r²SCAN": 2.176, "PBEsol": 2.061, "LDA": 2.306, "one-shot HSE06": 2.025, "HSE06": 2.02, "spread_as_percent_of_the_main_value": 17}, "the_compound's_usual_phase": "monoclinic (P2₁/c)", "the_film's_energy_over_that_phase's_crystal_meV_per_cation": {"r²SCAN+rVV10": 1113.8, "r²SCAN": 1030.3, "PBEsol": 971.2, "LDA": 1050.2, "one-shot HSE06": 977.2, "HSE06": 974.2}, "its_own_crystal's_part_of_that_meV_per_cation": {"r²SCAN+rVV10": 127.8, "r²SCAN": 147.5, "PBEsol": 134.8, "LDA": 114.6, "one-shot HSE06": 155.5, "HSE06": 154.7}}, "r²SCAN+rVV10_stress": {"principal_strains_percent": [-1.55, -2.39], "energy_gained_by_freeing_the_lattice_meV_per_cation": 36.0}, "levels_eV": {"the_top's_vacuum_over_the_bottom's": {"r²SCAN+rVV10": 0.0, "r²SCAN": 0.0, "PBEsol": 0.0, "LDA": 0.0, "HSE06": 0.0}, "about_the_edges": "Against the vacuum beside each face. The film's own edges are its last filled and first empty levels, wherever in the film they lie. The crystal's edges are those of the bulk, placed by the mean potential at the middle layers' cations, so they leave out surface states and confinement.", "the_film's_own_edges": {"r²SCAN+rVV10": {"top": {"ionisation_energy": 7.69, "electron_affinity": 4.0}, "bottom": {"ionisation_energy": 7.69, "electron_affinity": 4.0}, "gap": 3.69}, "one-shot HSE06": {"top": {"ionisation_energy": 8.43, "electron_affinity": 3.57}, "bottom": {"ionisation_energy": 8.43, "electron_affinity": 3.57}, "gap": 4.86}, "HSE06": {"top": {"ionisation_energy": 8.42, "electron_affinity": 3.67}, "bottom": {"ionisation_energy": 8.42, "electron_affinity": 3.67}, "gap": 4.75}}, "the_crystal's_edges": {"r²SCAN+rVV10": {"top": {"ionisation_energy": 8.44, "electron_affinity": 3.27}, "bottom": {"ionisation_energy": 8.44, "electron_affinity": 3.27}, "gap": 5.17}, "one-shot HSE06": {"top": {"ionisation_energy": 9.15, "electron_affinity": 2.81}, "bottom": {"ionisation_energy": 9.15, "electron_affinity": 2.81}, "gap": 6.34}, "HSE06": {"top": {"ionisation_energy": 9.19, "electron_affinity": 2.94}, "bottom": {"ionisation_energy": 9.19, "electron_affinity": 2.94}, "gap": 6.24}}}, "r²SCAN+rVV10_structure": {"about": "Coordinations are Hoppe's effective ones, with their weighted bond lengths. An anion's charge is Bader's, with its hydrogens'. A face's anions are those down to 1.2 Å under its outer layer of cations.", "space_group_within_0.05_A": "P222_1", "its_cut_leaves_two_like_faces": true, "the_crystal": {"coordination": 6.8, "bond_A": 2.143, "bader_charge_e": 2.67, "anions": ["8 O on 4 cations at 2.21 Å, -1.33 e"]}, "layers_of_cations_from_the_top": {"coordination": [5.1, 6.6, 6.6, 5.1], "bond_A": [2.062, 2.133, 2.133, 2.062], "bader_charge_e": [2.59, 2.66, 2.66, 2.59]}, "spacings_between_them_A": [2.613, 2.566, 2.613], "their_changes_from_the_crystal's_percent": [3.7, 1.8, 3.7], "each_face's_anions_and_any_foreign_ones_inside": {"top": ["2 O on 2 cations at 2.02 Å, -1.27 e", "2 O on 4 cations at 2.22 Å, -1.32 e"], "bottom": ["2 O on 2 cations at 2.02 Å, -1.27 e", "2 O on 4 cations at 2.22 Å, -1.32 e"]}, "cell_A": [[4.964, 0.0, 0.0], [0.0, 5.034, 0.0], [0.0, 0.0, 23.8]], "fractional_positions": {"O": "0.7525 0.7450 0.7050; 0.2475 0.2550 0.7050; 0.2576 0.7844 0.6207; 0.7424 0.2156 0.6207; 0.2614 0.2933 0.5985; 0.7386 0.7067 0.5985; 0.7500 0.2861 0.5000; 0.7500 0.8047 0.5000; 0.2500 0.1953 0.5000; 0.2500 0.7139 0.5000; 0.2386 0.2933 0.4015; 0.7614 0.7067 0.4015; 0.2424 0.7844 0.3793; 0.7576 0.2156 0.3793; 0.7475 0.7450 0.2950; 0.2525 0.2550 0.2950", "Hf": "0.0000 0.0000 0.6666; 0.5000 0.5000 0.6608; 0.5000 0.0000 0.5572; 0.0000 0.5000 0.5507; 0.5000 0.5000 0.4493; 0.0000 0.0000 0.4428; 0.0000 0.5000 0.3392; 0.5000 0.0000 0.3334"}}, "notes_on_the_results": {"doubts": ["It isn't the lowest form, as even at the crystal's own lattice a film that we count as having left this phase lies 0.75 J/m² lower in r²SCAN+rVV10."]}, "run_times": ["a crystal's r²SCAN+rVV10 relaxation in VASP, with steps from PET-MAD, 6 runs (12 atoms): 264 to 519 s each on 8 vCPUs (AMD EPYC).", "a search of the faces with the learned potential PET-MAD, 2 runs (24 atoms): 313 to 532 s each on 16 vCPUs (AMD EPYC, Intel Xeon).", "a film's r²SCAN+rVV10 relaxation in VASP, with steps from PET-MAD, 6 runs (24 atoms): 248 to 2,012 s each on 16 vCPUs (AMD EPYC, Intel Xeon).", "relaxations with the learned potential PET-MAD, 2 runs (24 atoms): 49 s each on 8 vCPUs (AMD EPYC, Intel Xeon).", "a film's single points in VASP, in r²SCAN+rVV10, r²SCAN, PBEsol and the LDA, with Bader's charges by critic2 (24 atoms): 304 s on 16 vCPUs (AMD EPYC).", "a film's one-shot HSE06 single point in VASP, after one in r²SCAN+rVV10 (24 atoms): 244 s on 16 vCPUs (AMD EPYC).", "a film's HSE06 single point in VASP, after one in r²SCAN+rVV10 (24 atoms): 1,150 s on 16 vCPUs (AMD EPYC).", "a crystal's single points in VASP, in r²SCAN+rVV10, r²SCAN, PBEsol and the LDA, with Bader's charges by critic2, 2 runs (12 atoms): 212 to 288 s each on 8 vCPUs (AMD EPYC).", "a crystal's one-shot HSE06 single point in VASP, after one in r²SCAN+rVV10, 3 runs (12 atoms): 132 to 157 s each on 8 vCPUs (AMD EPYC).", "a crystal's HSE06 single point in VASP, after one in r²SCAN+rVV10 (12 atoms): 391 s on 16 vCPUs (Intel Xeon).", "a crystal's HSE06 single point in VASP, after one in r²SCAN+rVV10, 2 runs (12 atoms): 583 to 947 s each on 32 vCPUs (AMD EPYC).", "a crystal's r²SCAN+rVV10 relaxation in VASP, with steps from PET-MAD, 3 runs (12 to 24 atoms): 415 to 482 s each on 16 vCPUs (AMD EPYC).", "a crystal's single points in VASP, in r²SCAN+rVV10, r²SCAN, PBEsol and the LDA, with Bader's charges by critic2 (12 atoms): 176 s on 16 vCPUs (AMD EPYC)."]}